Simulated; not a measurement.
{"formula": "C4H10CaN8O6", "space_group": "P-1", "property": "band gap under pressure", "method": {"name": "r²SCAN+rVV10, from cells of slightly less and more volume with the shape and atoms relaxed, at 0 K", "program": "dft", "known_error": "In our tests of r²SCAN on nine mostly stiff crystals without moments, the gap's dE/d ln V was on average 1.0 eV from the measured one and its dE/dP 7 meV per GPa, though a soft crystal's error per GPa can be many times that."}, "notes": ["Its molecules, chains or layers are only weakly bound to one another, so the modulus, and any slope per GPa, is rough.", "The remaining notes are on the crystal's structure and ground state.", "The gap in r²SCAN+rVV10 is typically 20 to 30% too narrow, by our tests."], "values": {"gap_slope_with_pressure_meV_per_GPa": -94.3, "gap_slope_with_log_volume_eV": 2.37, "least_direct_gap_slope_with_log_volume_eV": 2.87, "hydrostatic_bulk_modulus_GPa": 25.1}, "structure": {"cell": {"a": 7.362, "b": 7.496, "c": 10.964, "alpha": 76.17, "beta": 88.31, "gamma": 62.94}, "sites": [["Ca", "2i", 0.2003, 0.2352, 0.4563], ["C", "2i", 0.0126, 0.6848, 0.0583], ["C", "2i", 0.1128, 0.261, 0.7578], ["C", "2i", 0.4119, 0.3981, 0.9189], ["C", "2i", 0.4233, 0.6656, 0.2517], ["O", "2i", 0.0035, 0.1214, 0.3504], ["O", "2i", 0.165, 0.5554, 0.5082], ["O", "2i", 0.223, 0.1681, 0.6816], ["O", "2i", 0.2924, 0.7569, 0.3205], ["O", "2i", 0.3807, 0.1319, 0.2775], ["O", "2i", 0.4273, 0.8445, 0.5144], ["N", "2i", 0.0437, 0.5479, 0.262], ["N", "2i", 0.1185, 0.5194, 0.1471], ["N", "2i", 0.1359, 0.1708, 0.8892], ["N", "2i", 0.269, 0.9346, 0.0614], ["N", "2i", 0.288, 0.9805, 0.9457], ["N", "2i", 0.3126, 0.5562, 0.8242], ["N", "2i", 0.4129, 0.5198, 0.7166], ["N", "2i", 0.4207, 0.7477, 0.1222], ["H", "2i", 0.0335, 0.7077, 0.959], ["H", "2i", 0.0896, 0.7784, 0.7227], ["H", "2i", 0.0995, 0.0061, 0.3178], ["H", "2i", 0.2088, 0.6274, 0.4352], ["H", "2i", 0.2478, 0.5428, 0.5816], ["H", "2i", 0.3221, 0.2529, 0.2057], ["H", "2i", 0.3719, 0.3803, 0.0149], ["H", "2i", 0.4054, 0.7543, 0.588], ["H", "2i", 0.3912, 0.8084, 0.4415], ["H", "2i", 0.4734, 0.9496, 0.7286]], "relaxed_in": "r²SCAN+rVV10", "starting_structure": "a measured one from the Crystallography Open Database"}, "ground_state": {"method": "r²SCAN+rVV10", "program": "dft", "energy_above_hull_meV_per_atom": 247, "band_gap_eV": 1.96, "magnetic_order": "none"}, "notes_on_the_results": {"notes": ["With 2% less and more volume (steps of 0.02 in ln V), and the shape and atoms relaxed, the pressure changes by +0.53 and −0.48 GPa, which is a bulk modulus of 25.1 GPa. Each 1% of volume changes a by 0.46%, b by 0.60% and c by 0.30%, and the angles too.", "The r²SCAN+rVV10 gap changes by −48 meV when squeezed and by +46 meV when stretched, so dE/d ln V is 2.37 eV and dE/dP is −94.3 meV per GPa.", "The least direct gap changes by −58 meV when squeezed and by +57 meV when stretched, so its dE/d ln V is 2.87 eV and its dE/dP is −114.1 meV per GPa."]}, "run_times": {"this_property": ["r²SCAN+rVV10 relaxation in a fixed cell, 11 runs (58 atoms, 75 k-points): from 22 s (1 step) to 1.7 min (10 steps) on 16 vCPUs (AMD EPYC), summing to 12 min.", "r²SCAN+rVV10 single point with band energies, 3 runs (58 atoms, bands at 55 k-points): from 18 s (24 k-points) to 23 s (18 k-points) on 16 vCPUs (AMD EPYC), summing to 63 s.", "Together these used 3.5 vCPU-hours."]}}